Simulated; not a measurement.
{"formula": "SiC", "space_group": "P4_2/mnm", "property": "spin–orbit splittings at the band edges", "method": {"name": "r²SCAN with spin–orbit coupling", "program": "dft", "known_error": "In our tests on 11 semiconductors with no atom heavier than tellurium, r²SCAN's split-off energies were typically 5% under the measured ones (in Carrier and Wei, arXiv:cond-mat/0403409), while its gaps are usually too narrow, and its spin splittings have had only one test against measurement (Sakano et al., arXiv:1205.3005)."}, "notes": ["The bands, and so the gap, were made self-consistent with spin–orbit coupling, with no atom moved.", "The crystal has an inversion, which with time reversal keeps every level twofold, so no band's spins are split.", "Coordinates of k are in the reciprocal axes of the conventional cell.", "The remaining notes are on the crystal's structure and ground state.", "The gap in r²SCAN is typically 20 to 30% too narrow, by our tests."], "caution": "The crystal's structure or ground state is in some doubt; see the notes after the results.", "values": {"r²SCAN_gap_without_the_coupling_eV": 2.44, "r²SCAN_gap_with_the_coupling_eV": 2.44, "valence_top_at": "near k = (0.08, 0.08, 0)", "conduction_bottom_at": "near k = (0, 0, 0.33)", "valence_spin_splitting_meV": 0, "valence_spin_splitting_coefficient_α_eV_Å": 0, "conduction_spin_splitting_meV": 0, "conduction_spin_splitting_coefficient_α_eV_Å": 0}, "measured": ["Measured on SiC (2H, P63mc): band gap 3.2 eV.", "Measured on SiC (hexagonal, P63mc): band gap 3.0 eV (293 K).", "Measured on SiC (4H polytype, P63mc): band gap 3.26 eV."], "structure": {"cell": {"a": 5.289, "c": 3.077}, "sites": [["Si", "4f", 0.1753, 0.1753, 0], ["C", "4g", 0.185, 0.815, 0]], "relaxed_in": "r²SCAN", "starting_structure": "a calculated one from the Alexandria database"}, "ground_state": {"method": "r²SCAN", "program": "dft", "energy_above_hull_meV_per_atom": 84, "magnetic_order": "none"}, "notes_on_the_results": {"notes": ["Without the coupling, neither edge is a threefold level that lies clear of the other bands, so no split-off energy is given.", "The remaining notes are on the crystal's structure and ground state.", "The crystal lies 84 meV per atom above another structure of this formula, a measured one (COD 9010158) in space group P6_3mc."]}, "run_times": {"this_property": ["r²SCAN+SOC single point with band energies (8 atoms, 90 k-points, with a search for the band edges over many further k-points): 4 s on 16 vCPUs (Intel Xeon)."]}}